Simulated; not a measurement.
{"formula": "As2Se3", "space_group": "C2/m", "property": "a dopant's or impurity's charge states, levels and formation energy", "of": {"defect": "Si on Se's site", "site": ["Se", "4i", 0.2728, 0, 0.3345]}, "series": ["Guests on Se's site in As2Se3 (C2/m)", "Si on Se's site in different crystals"], "results": {"r²SCAN+rVV10": {"method": {"name": "r²SCAN+rVV10 supercell at one k-point, searched from several starting structures in PBEsol, corrected for its size, and set against HSE06's band edges, with the energies of the states that are stable or nearly so from a larger supercell of 100 atoms at four k-points", "program": "VASP 6.6.1 for the supercells and the alignment of the band edges, and our DFT code for the host's permittivities, gap in HSE06 and competing phases, with our own scripts for the search, the relaxations and the size correction", "known_error": "As it's run here, against 16 measured levels of s and p elements on a site (12 in Si or Ge), this method was 0.09 eV off on average, or 7% of the gap (34% at worst), where guessing mid-gap is 31% off. That passed our mark. It gave no value for 2 more. For impurities of all sorts it missed our pass mark in Ge, since it lacked over a fifth of the levels and it often mistook the change from one guest to another: 29 levels were 24% of the gap off on average, and mostly too high. The tests of the method as it's run here weren't blind: the calculation, and our rules for which values count, were refined after results on those cases had been seen, though nothing was fitted to them. Formation energies were checked only for 8 interstitial 3d metals in Si, and were 0.43 eV (16%) from measured ones on average, and mostly too low.", "formation_energies": "They are VASP's, all lowered by 0.01 eV, which is our DFT code's difference from it on single points at a charge of −2, each with its own elements. That is because VASP's PAW files here are lighter."}, "values": {"host_band_gap_in_HSE06_eV": 1.06, "stable_charges": [0, -2], "further_charges_may_be_stable": true, "transition_levels": [{"charges": "0/-2", "above_valence_band_eV": 0.4, "below_conduction_band_eV": 0.66}], "formation_energy_with_fermi_level_at_valence_band_top_eV": {"0": 2.46, "-1": 3.15, "-2": 3.27}, "formation_energy_with_fermi_level_in_mid_gap_eV": 2.21, "growth_for_these_energies": {"favours_the_defect": "most", "chemical_potentials_from_elements_at_0_K_eV": {"Si": -1.1, "Se": -0.2}, "in_equilibrium_with": ["elemental As", "solid SiSe₂ (structure by analogy)"]}}, "bader_charges": {"method": "Bader's partition of r²SCAN+rVV10's density in our DFT code, on VASP's structures and spins, in units of e. They are usually much smaller than formal charges.", "by_the_cell's_charge": {"0": {"guest": 0.81, "atom_that_it_replaces": -0.42, "nearest_neighbours": [{"element": "As", "count": 3, "mean_charge": 0.29, "in_the_perfect_crystal": 0.58}, {"element": "Se", "count": 1, "mean_charge": -0.67, "in_the_perfect_crystal": -0.42}]}, "−2": {"guest": 0.46, "atom_that_it_replaces": -0.42, "nearest_neighbours": [{"element": "As", "count": 5, "mean_charge": 0.32, "in_the_perfect_crystal": 0.58}]}}}, "second_code": {"method": "Our DFT code repeated the stable states in r²SCAN+rVV10 as single points on VASP's structures and spins, with its own PAW files and its own energies of the elements. It then searched each for a lower electronic state, with the spin free and the atoms held. The structures, the band edges, any change in a larger supercell and any hydrogen-like estimate are taken from the first calculation, so those aren't checked.", "levels_above_valence_band": {"(0/−2)": {"VASP_eV": 0.4, "dft_eV": 0.41, "difference_as_percent_of_the_gap": 0.8}}, "formation_energy_from_the_elements_in_mid_gap": {"VASP_eV": 1.32, "dft_eV": 1.31, "difference_as_percent": -0.5}, "search_by_charge": {"0": "It found no state more than 0.05 eV lower.", "−2": "It found no state more than 0.05 eV lower."}}}, "HSE06": {"method": {"name": "HSE06 supercell at one k-point, with the atoms relaxed from where r²SCAN+rVV10 left them after a search in PBEsol, and corrected for its size, with r²SCAN+rVV10's changes of energy in a larger supercell of 100 atoms at four k-points", "program": "Our DFT code, after the semilocal runs in VASP 6.6.1, with our own scripts for the search, the relaxations and the size correction", "known_error": "As it's run here, against 18 measured levels of s and p elements on a site (13 in Si or Ge), this method was 0.08 eV off on average, or 9% of the gap (36% at worst), and mostly too high, where guessing mid-gap is 32% off. That passed our mark. For impurities of all sorts it missed our pass mark in Ge, since it lacked over a fifth of the levels and it often mistook the change from one guest to another: 30 levels were 24% of the gap off on average, and mostly too high. The tests of the method as it's run here weren't blind: the calculation, and our rules for which values count, were refined after results on those cases had been seen, though nothing was fitted to them."}, "values": {"host_band_gap_eV": 1.02, "stable_charges": [0, -2], "further_charges_may_be_stable": true, "transition_levels": [{"charges": "0/-2", "above_valence_band_eV": 0.5, "below_conduction_band_eV": 0.52}]}}, "DD-RSH-CAM": {"method": {"name": "DD-RSH-CAM supercell at one k-point, with the atoms relaxed from where r²SCAN+rVV10 left them after a search in PBEsol, and corrected for its size, with r²SCAN+rVV10's changes of energy in a larger supercell of 100 atoms at four k-points", "program": "Our DFT code, after the semilocal runs in VASP 6.6.1, with our own scripts for the search, the relaxations and the size correction", "known_error": "As it's run here, against 16 measured levels of s and p elements on a site (13 in Si or Ge), this method was 0.10 eV off on average, or 10% of the gap (42% at worst), and mostly too high, where guessing mid-gap is 31% off. That passed our mark. It gave no value for 2 more. For impurities of all sorts it missed our pass mark in Ge, since it lacked over a fifth of the levels and it often mistook the change from one guest to another: 30 levels were 23% of the gap off on average, and mostly too high. The tests of the method as it's run here weren't blind: the calculation, and our rules for which values count, were refined after results on those cases had been seen, though nothing was fitted to them."}, "values": {"host_band_gap_eV": 0.94, "stable_charges": [0, -2], "further_charges_may_be_stable": true, "transition_levels": [{"charges": "0/-2", "above_valence_band_eV": 0.42, "below_conduction_band_eV": 0.51}]}}}, "formation_energy_from_the_elements_in_mid_gap": {"about": "The guest comes from its element at 0 K, and any atom that it replaces returns to its own, so no compound limits their chemical potentials. The Fermi level is in the middle of HSE06's gap, and each method has its own lowest charge there. The elements have r²SCAN's structures and magnetic orders in each method, but for weak moments and moves worth under 0.05 eV, and any change that r²SCAN found in a larger supercell is added in each. Unless it's noted otherwise, the r²SCAN and rev-vdW-DF2 values are VASP's, shifted by our DFT code's difference from it on single points in r²SCAN. The HSE06 value comes from the same code and supercells as its levels, with no dispersion forces. The rev-vdW-DF2 value comes from single points in VASP on r²SCAN's structures and spins, at each charge within 0.5 eV of the lowest in r²SCAN. HSE06's and rev-vdW-DF2's formation energies haven't been checked against measurements.", "r²SCAN+rVV10": {"program": "VASP, shifted towards our DFT code", "charge": -2, "energy_eV": 1.31}, "HSE06": {"program": "our DFT code", "charge": -2, "energy_eV": 1.25, "by_charge_with_fermi_level_at_valence_band_top_eV": {"0": 1.27, "−2": 2.27}}, "rev-vdW-DF2": {"program": "VASP, shifted towards our DFT code", "charge": -2, "energy_eV": 1.42}, "agreement": {"on_the_sign": "they agree", "spread_eV": 0.17, "spread_as_percent_of_the_mean_size": 13}}, "explaining_quantities": {"about": "These are for the first supercell, and the charges that came out stable, except those whose energy is only an estimate. Each functional relaxes from the last one's structure, and stops once it's predicted to gain under 8 meV more (16 in r²SCAN, after its first step), so distances may be a few hundredths of an Å off its own minimum, or still the last one's. One k-point can split bonds that should be equal, by as much as 6% for a soft centre in a narrow gap, and so a splitting of that size doesn't show a real distortion. A guest's move off its site may be false too. Orbitals are Kohn–Sham ones at the supercell's one k-point, which misses the band edges, and count from that functional's own valence-band top with no correction for the cell's charge, so they aren't transition levels. The nearest atoms needn't all be bonded.", "host_band_edges_on_r²SCAN+rVV10's_structure_with_the_mean_potentials_aligned": {"r²SCAN+rVV10": {"valence_band_top_eV": 0.0, "conduction_band_bottom_eV": 0.74}, "HSE06": {"valence_band_top_eV": -0.15, "conduction_band_bottom_eV": 0.91}}, "host_static_permittivity_in_r²SCAN_principal_values": [13.2, 77.5, 100.7], "r²SCAN+rVV10": {"moments_and_shares": "within VASP's atomic spheres", "nearest_atoms_of_the_replaced_atom_Å": {"As": [2.4, 2.76, 2.76]}, "by_charge": {"0": {"nearest_atoms_Å": {"Se": [2.36], "As": [2.42, 2.52, 2.59]}, "guest_off_its_site_Å": 0.85, "largest_move_of_a_host_atom_Å": 0.75, "the_cell's_moment_μB": 0, "highest_filled_orbital": {"eV": -0.05, "percent_on_the_guest": 4}, "lowest_empty_orbital": {"eV": 1.03, "percent_on_the_guest": 1}}, "-2": {"nearest_atoms_Å": {"As": [2.44, 2.52, 2.52, 2.65, 2.73]}, "guest_off_its_site_Å": 0.2, "largest_move_of_a_host_atom_Å": 0.45, "the_cell's_moment_μB": 0, "highest_filled_orbital": {"eV": 0.04, "percent_on_the_guest": 8}, "lowest_empty_orbital": {"eV": 1.06, "percent_on_the_guest": 0}}}}, "HSE06": {"moments_and_shares": "Hirshfeld's and Voronoi's, in our DFT code", "nearest_atoms_of_the_replaced_atom_Å": {"As": [2.38, 2.76, 2.76]}, "by_charge": {"0": {"nearest_atoms_Å": {"Se": [2.35], "As": [2.41, 2.47, 2.55]}, "guest_off_its_site_Å": 0.91, "largest_move_of_a_host_atom_Å": 0.82, "the_cell's_moment_μB": 0, "highest_filled_orbital": {"eV": -0.14, "percent_on_the_guest": 4}, "lowest_empty_orbital": {"eV": 1.4, "percent_on_the_guest": 2}}, "-2": {"nearest_atoms_Å": {"As": [2.4, 2.45, 2.46, 2.48]}, "guest_off_its_site_Å": 0.18, "largest_move_of_a_host_atom_Å": 0.77, "the_cell's_moment_μB": 0, "highest_filled_orbital": {"eV": 0.02, "percent_on_the_guest": 9}, "lowest_empty_orbital": {"eV": 1.58, "percent_on_the_guest": 1}}}}, "DD-RSH-CAM": {"moments_and_shares": "Hirshfeld's and Voronoi's, in our DFT code", "nearest_atoms_of_the_replaced_atom_Å": {"As": [2.39, 2.76, 2.76]}, "by_charge": {"0": {"nearest_atoms_Å": {"Se": [2.37], "As": [2.42, 2.49, 2.59]}, "largest_move_of_a_host_atom_Å": 0.75, "the_cell's_moment_μB": 0, "highest_filled_orbital": {"eV": -0.09, "percent_on_the_guest": 5}, "lowest_empty_orbital": {"eV": 1.3, "percent_on_the_guest": 3}}, "-2": {"nearest_atoms_Å": {"As": [2.41, 2.48, 2.49, 2.5, 2.99]}, "guest_off_its_site_Å": 0.2, "largest_move_of_a_host_atom_Å": 0.65, "the_cell's_moment_μB": 0, "highest_filled_orbital": {"eV": 0.02, "percent_on_the_guest": 10}, "lowest_empty_orbital": {"eV": 1.46, "percent_on_the_guest": 1}}}}}, "structure": {"host": {"relaxed_in": "r²SCAN+rVV10", "relaxed_by": "our DFT code", "cell": {"a": 13.681, "b": 3.733, "c": 9.505, "beta": 94.74}, "sites": [["As", "4i", 0.1153, 0, 0.4327], ["As", "4i", 0.2954, 0, 0.8623], ["Se", "4i", 0.131, 0, 0.966], ["Se", "4i", 0.2728, 0, 0.3345], ["Se", "4i", 0.4666, 0, 0.7111]], "starting_structure": "a measured one from the Crystallography Open Database"}, "defect_in_r²SCAN+rVV10": {"supercell_vectors_Å": [[-0.808, 0.0, 9.471], [6.841, -9.333, 0.016], [6.841, 9.333, 0.016]], "the_16_nearest_atoms_from_the_guest_by_charge_Å": {"0": [["Se", -0.31, -1.42, 1.86], ["As", -2.34, 0.51, 0.31], ["As", 1.49, 1.72, 1.08], ["As", -0.25, -1.4, -2.16], ["As", 2.13, -1.73, 1.48], ["Se", -0.43, 2.16, 2.48], ["Se", -2.93, -1.46, -1.07], ["Se", 0.3, -3.46, -0.76], ["As", -0.44, 2.32, -2.69], ["Se", 2.79, 0.26, 2.65], ["As", -1.91, -3.35, 0.28], ["Se", -2.87, 2.29, -1.28], ["Se", 1.95, -1.49, -3.27], ["Se", 0.39, 4.03, -0.61], ["Se", 3.99, 0.37, -1.09], ["Se", -1.2, 0.39, -4.15]], "-2": [["As", -2.25, 0.0, 0.94], ["As", -0.48, 1.76, -1.75], ["As", -0.48, -1.75, -1.75], ["As", 1.18, -1.64, 1.71], ["As", 1.19, 1.71, 1.76], ["Se", -0.92, -1.84, 2.87], ["Se", -0.93, 1.84, 2.89], ["Se", -3.11, 1.85, -0.59], ["Se", -3.11, -1.86, -0.58], ["Se", 3.62, 0.0, -0.65], ["Se", 0.08, 3.78, -0.16], ["Se", 0.08, -3.79, -0.17], ["Se", -1.48, 0.0, -3.51], ["Se", 2.35, 0.01, 3.12], ["Se", 1.67, 1.85, -3.01], ["Se", 1.67, -1.86, -3.01]]}}}, "notes": {"on all the methods": ["Charges from 0 to −2 were calculated, in a supercell of 50 atoms whose images lie 9.5 Å apart. There, at one mean-value k-point, away from Γ, VASP relaxed 115 defect structures with PBEsol, and then, with r²SCAN+rVV10, the best at each charge that the defect held. A relaxation stops, often at its first step in the second functional, once it is predicted to gain under 4 meV more in the first or 8 meV in the second (16 after its first step), and that gain is counted. One that runs out of steps may have up to 50 meV left. The size correction (after Kumagai and Oba) uses a static permittivity of 13 to 101 by axis. Of the structures in PBEsol, 20 began from random distortions on the reported site, at charges of 0, −1 and −2. Where PBEsol left other forms near the best there, the lowest few were relaxed in r²SCAN+rVV10 too. Last, four in PBEsol began from the best structure of a nearby charge. That stage found no clearly lower state that is counted. Since the first supercell's size can decide between close structures, one more of them, at a charge of 0, was relaxed in r²SCAN+rVV10 in a larger one too. No clearly lower state came of that. Each of three sites of Se had its own search through the charges. The numbers here are for the site Se2, on which the defect costs least in r²SCAN+rVV10, to within 0.05 eV, at a charge of 0.", "No run was made at a positive charge, since the search stops where PBEsol shows no level of the defect's own for more holes, so such a state isn't ruled out.", "The levels on the other sites are only for information, and are from r²SCAN+rVV10's energies in the first supercell, counted from HSE06's valence-band top. On Se3 it costs 0.18 eV more in mid-gap, and has (+2/−2) at 0.44 eV. On Se1 it costs 0.28 eV more in mid-gap, and has (+4/+2) at 0.18 eV; (+2/0) at 0.36 eV; (0/−2) at 0.77 eV.", "Only the nearest neighbours are listed, so longer bonds may be left out.", "An element's sites are numbered in the order in which the structure lists them.", "Every value leaves out spin–orbit coupling, which in r²SCAN+rVV10 hardly changes the host's gap.", "The host was relaxed with its symmetry kept. On a coarser k-mesh that both codes took, VASP's gap with the supercell's PAW files differs from our DFT code's in HSE06 by −0.013 eV (−1.2%), and in DD-RSH-CAM by +0.009 eV (+0.9%).", "DD-RSH-CAM's share of exact exchange comes from the electronic permittivity in r²SCAN, and wasn't made self-consistent. Fitted to the screening in the random-phase approximation on r²SCAN's bands, its inverse range is 1.22 Å⁻¹.", "The search can still miss a lower structure. In 91 settled defects of a random sample, twelve further random starting structures at each charge that they held lowered the least energy at some Fermi level by over 0.1 eV in 11, in r²SCAN's first supercell. The median of those falls was 0.4 eV (17% of the gap), and the largest 1.9 eV. Counting unstable charges too, 27 of 424 states fell by over 0.1 eV. This record's values include no such further random structures.", "To scale any error here, 0.1 eV is 9.4% of this crystal's gap in HSE06. The tests and other runs of ours that the methods' notes cite mostly used earlier builds of the programs."], "on r²SCAN+rVV10": ["Aligned by the mean electrostatic potential, HSE06's valence-band top lies 0.15 eV below r²SCAN+rVV10's, and its conduction-band bottom 0.17 eV above r²SCAN+rVV10's, whose gap is 0.74 eV with the supercell's settings. Unless it is said below, a deep level stays put while those edges move, so its depth changes by that edge's shift.", "With r²SCAN+rVV10, VASP also relaxed the states that are stable or nearly so in a larger supercell, of 100 atoms whose images lie 13.7 Å apart, and corrected them likewise. That changed their energies by +0.33 eV at 0, +0.03 eV at −1 and −0.05 eV at −2. In that cell they and the perfect crystal were last relaxed with four k-points in place of one, which by itself changed their energies by up to 0.05 eV, except that a state with a trapped or a widely spread carrier kept one, and takes that change from a state without it. The results include those changes, while the structures and the relaxation that follows a capture are the first cell's. Any other charge takes the change of the nearest one that was repeated. Counting from the valence-band top, the first cell alone gave (0/−2) at 0.59 eV. A still larger cell might move (0/−2) by up to as much again, either way.", "The level (0/−2) takes more than one electron at once (negative U), and there the charge −1 lies 0.29 eV higher.", "At a charge of −2, it has 5 As at 2.44 to 2.73 Å, where Se had 3 As at 2.42 to 2.75 Å. At a charge of 0, it has 1 Se at 2.36 Å and 3 As at 2.42 to 2.59 Å, where Se had 3 As at 2.42 to 2.75 Å (of which 1 As is now 3.58 Å away), and lies 0.8 Å off the site, and one As atom has moved 0.7 Å towards the defect's site.", "The following capture's numbers are only for information, and aren't settled, since a carrier has a wide orbital, which so small a cell confines. At a charge of −1 the defect can capture a hole from the valence-band top, which frees 0.69 eV. Its luminescence isn't settled, since with the atoms held the charge of 0 didn't stay on the defect. The atoms then move, by 14.4 amu^½ Å in mass-weighted distance. Any error in HSE06's gap passes into these energies. This capture is at the level (0/−1), 0.69 eV above the valence-band top and 0.37 eV below the conduction-band bottom. That isn't among the levels above, since the state at a charge of −1 misses being stable by 0.29 eV where it comes nearest. In that state, with one unpaired electron and 50% of the atoms' spin on one Si and four Se, it has 5 As at 2.44 to 2.68 Å, where Se had 3 As at 2.42 to 2.75 Å.", "The chemical potentials rest on energies at 0 K in r²SCAN+rVV10, by our DFT code, of the elements, the host and any competing phases, each relaxed within its symmetry and searched for lower magnetic states in small cells. Those phases were picked from lists of known and predicted crystals by earlier calculations and learned potentials' estimates, so one may have been missed. Unmeasured cells that seem to be only the host with a little of the guest weren't counted.", "By these energies, which may misrank them, this crystal lies at least 14 meV per atom above another form of its formula. Competing phases that are at least four fifths that formula were raised by as much for that part of their atoms, or that difference would count many times over."], "on HSE06": ["Our DFT code then relaxed the perfect cell and three of the defect's structures in HSE06, on the same lattice but without dispersion forces. The perfect cell's atoms moved by up to 0.03 Å, which gained 0.09 eV, and the defect's structures were given the same moves beforehand. The valence-band top and the gap of 1.02 eV are HSE06's by our DFT code for the crystal's own cell, whose atoms were relaxed likewise, but on a k-mesh and with its symmetry kept. That narrowed the gap by 0.04 eV.", "At each structure's end our DFT code searched for a lower electronic state, with the net spin free. The atoms were held in that search, so it can miss a state that is lower only once they have moved. For the states that count it found none more than 0.03 eV lower.", "With r²SCAN+rVV10, VASP also relaxed the states that are stable or nearly so in a larger supercell, of 100 atoms whose images lie 13.7 Å apart, and corrected them likewise. That changed their energies by +0.33 eV at 0, +0.03 eV at −1 and −0.05 eV at −2. In that cell they and the perfect crystal were last relaxed with four k-points in place of one, which by itself changed their energies by up to 0.05 eV, except that a state with a trapped or a widely spread carrier kept one, and takes that change from a state without it. HSE06 wasn't run in that cell, and its energies at those charges are given the same changes. A still larger cell might move a level by up to as much again, either way. Any other charge takes the change of the nearest one that was repeated.", "As the Fermi level rises through the gap, the defect's charge goes from 0 to −2. (0/−2) lies 0.50 eV above the valence-band top and 0.52 eV below the conduction-band bottom. It takes more than one electron at once (negative U), and there the charge −1 lies 0.45 eV higher. No positive state was found to be stable in the gap.", "Counting from the valence-band top, the study from r²SCAN+rVV10's energies, in HSE06's gap of 1.06 eV on r²SCAN's structure, has (0/−2) at 0.40 eV.", "At a charge of −2, it has 4 As at 2.40 to 2.48 Å, where Se had 3 As at 2.40 to 2.75 Å, and one As atom has moved 0.8 Å towards the defect's site. At a charge of 0, it has 1 Se at 2.35 Å and 3 As at 2.41 to 2.55 Å, where Se had 3 As at 2.40 to 2.75 Å (of which 1 As is now 3.64 Å away), and lies 0.9 Å off the site, and one As atom has moved 0.8 Å towards the defect's site.", "The defect's own relaxation in HSE06 gained 0.08 eV at 0, 0.03 eV at −1 and 0.23 eV at −2."], "on DD-RSH-CAM": ["Our DFT code then relaxed the perfect cell and three of the defect's structures in DD-RSH-CAM, on the same lattice but without dispersion forces. The perfect cell's atoms moved by up to 0.02 Å, which gained 0.05 eV, and the defect's structures were given the same moves beforehand. The valence-band top and the gap of 0.94 eV are DD-RSH-CAM's by our DFT code for the crystal's own cell, whose atoms were relaxed likewise, but on a k-mesh and with its symmetry kept. That narrowed the gap by 0.02 eV. DD-RSH-CAM's share of exact exchange falls from 100% at short range to 6% at long range, which is the inverse of the crystal's electronic permittivity, and is half way between at 0.4 Å.", "At each structure's end our DFT code searched for a lower electronic state, with the net spin free. The atoms were held in that search, so it can miss a state that is lower only once they have moved. For the states that count it found none more than 0.03 eV lower.", "With r²SCAN+rVV10, VASP also relaxed the states that are stable or nearly so in a larger supercell, of 100 atoms whose images lie 13.7 Å apart, and corrected them likewise. That changed their energies by +0.33 eV at 0, +0.03 eV at −1 and −0.05 eV at −2. In that cell they and the perfect crystal were last relaxed with four k-points in place of one, which by itself changed their energies by up to 0.05 eV, except that a state with a trapped or a widely spread carrier kept one, and takes that change from a state without it. DD-RSH-CAM wasn't run in that cell, and its energies at those charges are given the same changes. A still larger cell might move a level by up to as much again, either way. Any other charge takes the change of the nearest one that was repeated.", "As the Fermi level rises through the gap, the defect's charge goes from 0 to −2. (0/−2) lies 0.42 eV above the valence-band top and 0.51 eV below the conduction-band bottom. It takes more than one electron at once (negative U), and there the charge −1 lies 0.28 eV higher. No positive state was found to be stable in the gap.", "Counting from the valence-band top, the study from r²SCAN+rVV10's energies, in HSE06's gap of 1.1 eV, has (0/−2) at 0.40 eV. That puts (0/−2) 0.66 eV below HSE06's conduction-band bottom.", "At a charge of −2, it has 4 As at 2.41 to 2.50 Å, where Se had 3 As at 2.41 to 2.75 Å. At a charge of 0, it has 1 Se at 2.37 Å and 3 As at 2.42 to 2.59 Å, where Se had 3 As at 2.41 to 2.75 Å (of which 1 As is now 3.57 Å away), and lies 0.8 Å off the site, and one As atom has moved 0.8 Å towards the defect's site.", "The defect's own relaxation in DD-RSH-CAM gained 0.04 eV at 0, 0.02 eV at −1 and 0.14 eV at −2.", "The following capture's numbers are only for information, and aren't settled, since one of its two states isn't counted as stable. At a charge of −1 the defect can capture a hole from the valence-band top, which frees 0.71 eV. The atoms then move, by 14.3 amu^½ Å in mass-weighted distance, and give 0.84 eV to phonons, which is more than that, so it gives off no light. Of that relaxation, 0.03 eV is the correction for the cell's size, mostly for the ions' polarisation beyond it. The motion and its forces are only those within the cell. Any error in DD-RSH-CAM's gap passes into these energies. So this capture's relaxation probably includes a step from one well to another, which one pair of parabolas doesn't describe, and no phonon energy, Huang–Rhys factor, barrier or width is given. This capture is at the level (0/−1), 0.71 eV above the valence-band top and 0.23 eV below the conduction-band bottom. That isn't among the levels above, since the state at a charge of −1 misses being stable by 0.28 eV where it comes nearest. In that state, with one unpaired electron and 41% of the atoms' spin on one Si and three Se, it has 5 As at 2.44 to 2.67 Å, where Se had 3 As at 2.41 to 2.75 Å."]}, "run_times": ["HSE06 single point, with a search for lower states, in our DFT code (50 atoms): 231 s on 8 vCPUs (AMD EPYC).", "HSE06 relaxation, with a search for lower states, in our DFT code, 5 runs (50 atoms): 121 to 792 s each on 8 vCPUs (AMD EPYC, Intel Xeon).", "HSE06 band edges of the host in our DFT code (10 atoms): 22 s on 16 vCPUs (AMD EPYC).", "HSE06 relaxation of the host's own cell in our DFT code (10 atoms): 69 s on 8 vCPUs (AMD EPYC).", "HSE06 band edges of the host in our DFT code (10 atoms): 39 s on 8 vCPUs (AMD EPYC).", "DD-RSH-CAM single point, with a search for lower states, in our DFT code, 2 runs (50 atoms): 186 to 197 s each on 8 vCPUs (AMD EPYC, Intel Xeon).", "DD-RSH-CAM relaxation, with a search for lower states, in our DFT code, 5 runs (50 atoms): 165 to 2,263 s each on 8 vCPUs (AMD EPYC, Intel Xeon).", "DD-RSH-CAM band edges of the host in our DFT code (10 atoms): 30 s on 16 vCPUs (AMD EPYC).", "DD-RSH-CAM relaxation of the host's own cell in our DFT code (10 atoms): 66 s on 8 vCPUs (AMD EPYC).", "DD-RSH-CAM band edges of the host in our DFT code (10 atoms): 181 s on 8 vCPUs (Intel Xeon).", "HSE06 single point of a reference in our DFT code, 2 runs (2 to 3 atoms): 7 to 17 s each on 8 vCPUs (AMD EPYC).", "r²SCAN+rVV10 single point, with a search for lower states, in our DFT code, 3 runs (50 atoms): 43 to 143 s each on 8 vCPUs (AMD EPYC, Intel Xeon).", "r²SCAN+rVV10 single point of a reference in our DFT code, 2 runs (2 to 3 atoms): 3 s each on 8 vCPUs (AMD EPYC)."]}